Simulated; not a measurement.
{"formula": "Cu2ZnIn2S5", "space_group": "Cm", "property": "point defect", "of": {"defect": "Pr on In's site", "site": ["In", "2a", 0.5965, 0, 0.6031]}, "method": {"name": "HSE06 supercell at one k-point, with the atoms held where r²SCAN left them after a search in PBEsol, and corrected for its size, with the 4f electrons of Pr held in the core, as many as Pr³⁺ has", "program": "VASP 6.6.1, with our DFT code for the band gap and the permittivities, and pydefect 0.10.1 for the correction", "known_error": "This sort of defect wasn't checked systematically, but donors' levels deeper than 0.1 eV were 0.3 eV from measured ones on average, and anion vacancies' 0.5 eV; any level at which the 4f shell of Pr gains or loses an electron is missing, and so is any charge that needs one."}, "notes": ["VASP then ran HSE06 on one of the defect's structures and on the perfect cell, with the atoms held. Those are the states that were stable in r²SCAN or might become so, and the hybrid hasn't tested any other charge. The valence-band top is the perfect cell's highest level, moved by r²SCAN's step from its k-point to the true top, and the gap of 1.2 eV is HSE06's by our DFT code.", "The 4f electrons of Pr are held in the core, so any band edge, level or trapping that they would bring is left out.", "An electron that might trap itself beside it wasn't sought. Only the nearest neighbours are listed, so longer bonds may be left out.", "The remaining notes are on the crystal's structure and ground state.", "r²SCAN puts Cu's and Ag's filled d levels too high, so such a compound's gap is typically 0.6 to 1.1 eV too narrow, and can close."], "caution": "Some of these results are doubtful; see the notes after them.", "structure": {"cell": {"a": 20.263, "b": 3.91, "c": 5.477, "beta": 105.68}, "sites": [["Cu", "2a", 0, 0, 0], ["Cu", "2a", 0.1998, 0, 0.2017], ["Zn", "2a", 0.4062, 0, 0.4154], ["In", "2a", 0.5965, 0, 0.6031], ["In", "2a", 0.8025, 0, 0.8183], ["S", "2a", 0.1005, 0, 0.3269], ["S", "2a", 0.3004, 0, 0.5311], ["S", "2a", 0.4963, 0, 0.7749], ["S", "2a", 0.7001, 0, 0.98], ["S", "2a", 0.9073, 0, 0.1755]], "relaxed_in": "r²SCAN", "starting_structure": "a calculated one from the Materials Project"}, "values": {"host_band_gap_eV": 1.16, "stable_charges": [0], "transition_levels": []}, "ground_state": {"method": "r²SCAN", "program": "our DFT code", "energy_above_hull_meV_per_atom": 12, "magnetic_order": "none"}, "notes_on_the_results": {"notes": ["Charges from +2 to −2 were calculated, in a supercell of 50 atoms whose images lie 9.5 Å apart. There, at one mean-value k-point, away from Γ, VASP relaxed 18 defect structures with PBEsol, and then, with r²SCAN, the best at each charge that the defect held. A relaxation stops, often at its first step in the second functional, once it is predicted to gain under 4 meV more in the first or 8 meV in the second, and that gain is counted. One that runs out of steps may have up to 50 meV left. The size correction (after Kumagai and Oba) uses a static permittivity of 10.5 to 10.9 by axis, from our DFT code's perturbation theory with r²SCAN. That functional gives this crystal a direct gap of only 0.32 eV, so the permittivity is a rough one, from a coarse k-mesh that avoids the points of high symmetry. Of two sites it is on the one that is lowest at a charge of 0, by 0.08 eV in PBEsol. Its other charges were started only there, and on another site its levels may differ.", "The defect is neutral at every Fermi level, with no level found in the gap. No positive state was found to be stable in the gap. No negative state was found to be stable in the gap.", "Counting from the valence-band top, the study from r²SCAN's energies, in the same gap, has no level in the gap.", "At a charge of 0, it has 4 S at 2.68 to 2.74 Å, where In had 4 S at 2.46 to 2.51 Å."]}, "run_times": {"this_property": ["Our DFT code, r²SCAN single point (10 atoms, 48 k-points): 11 s on 4 vCPUs (Intel Xeon 6975P-C).", "Our DFT code, HSE06 single point (10 atoms, 100 k-points): 2.9 min on 16 vCPUs (AMD EPYC).", "Our DFT code, r²SCAN single point with band energies (10 atoms, 100 k-points, bands at 4 k-points): 15 s on 4 vCPUs (AMD EPYC).", "Our DFT code, r²SCAN DFPT permittivity and Born charges with their ground state (10 atoms, 48 k-points): 2.2 min on 16 vCPUs (AMD EPYC).", "Our DFT code, r²SCAN DFPT Γ-point phonons with their ground state (10 atoms, 48 k-points): 14 min on 16 vCPUs (AMD EPYC).", "pydefect, finite-size charge corrections, 17 runs: 2 to 3 s each on 4 vCPUs, summing to 37 s.", "Its runs, timed or not, include those on the perfect crystal, and the semilocal search for the defect's structures."]}}